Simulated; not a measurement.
{"property": "capture of carriers at a defect's level", "host": "rutile SnO₂", "formula": "SnO2", "space_group": "P4_2/mnm", "defect": "Al on a site of Sn", "symbol": "Al_Sn", "level": "(+1/0)", "series": ["Capture at the levels of Al_Sn in rutile SnO₂", "Capture at the (+1/0) level of Al_Sn in rutile SnO₂, alone and with a neighbouring defect", "Capture at the (+1/0) level of defects on a site of Sn in rutile SnO₂", "Capture at the (+1/0) level of Al on a cation's site, in several hosts"], "method": "Every value is calculated by DFT, and not measured, in our plane-wave PAW DFT code. Each is under its method's name: the screened hybrid HSE06; DD-r²SCAN, which is r²SCAN with a share of 1/ε∞ = 0.243 of unscreened exact exchange; the middle-range hybrid HISS; or plain r²SCAN, whose gap is too narrow. The cell has 120 sites, on r²SCAN's lattice, with one mean-value k-point and smooth cutoffs centred on 510 eV (HSE06 and HISS) and 540 eV (DD-r²SCAN and r²SCAN). Each charge's start came from a search of many sites, shapes and spins in r²SCAN and HSE06, on an earlier build. HSE06 relaxed those starts. To find two states that a downhill path joins, one charge's structure is then given the other charge and relaxed. Each method relaxed both states at those spins, and followed each along the line through the minima, with closed shells kept unpolarised. Lower electronic states were searched for at both minima's structures, and not at the other points. The points take a looser SCF tolerance than the default, which moved a test's energy by under 0.2 meV. Where the carrier leaves its orbital on the defect, the difference of the two curves is extended as a straight line. Levels have Kumagai and Oba's correction (Phys. Rev. B 89, 195205), and count from that method's own band edges. The ions beyond the cell are added, as a second vibration that a point charge displaces, to the relaxation energies, Huang–Rhys factors, light, barriers and cross-sections. Cross-sections follow Alkauskas, Yan and Van de Walle (Phys. Rev. B 90, 075202), on each method's anharmonic curves. All take HSE06's electron–phonon coupling with the bands within 26 meV of the edge, uncorrected for the cell's charge, and a point charge's Sommerfeld factor at HSE06's harmonic mean mass. That analysis is by our own code. There is no spin–orbit coupling, dispersion term, vibrational entropy or narrowing of the gap by vibrations.", "lab_check": {"result": "This kind missed most of the marks that were set before it was compared with measurements. Only its levels passed. The figures are HSE06's, mostly for Si, Ge and GaN, and no gate oxide or silicon nitride was checked.", "levels": "Passed in HSE06 and DD-r²SCAN, and missed in the other two. 55 of 57 were found, and missed by 0.13 eV on average (10% of the gap), and by up to 0.67. DD-r²SCAN's missed by 0.13, HISS's by 0.18 and r²SCAN's by 0.28. Differences within a host missed by 0.14 eV, which is 90% of their mean size, though those over 0.2 eV had the right sign in 93% of pairs. The only three in oxides (Ga₂O₃ and ZnO) were all about 0.4 eV too shallow (34 to 71% of their depth). HSE06's gaps of GaN and AlN are 8% too narrow, and the other hybrids' 5 to 16% too wide. Oxides' gaps may be further off.", "relaxation_energies": "Missed. 20 were too large by 0.17 eV on average (53% of the measured mean), as an offset and not a factor, and the other hybrids' were larger still. In GaN about 0.07 eV of that comes from how the measured ones are defined. Changes within a host were good to 28%, and those over 0.1 eV had the right sign in 96% of pairs. Ten phonon energies were 37% too low, largely as they leave out the ions beyond the cell.", "light": "Missed. All 16 energies were too low, by 0.45 eV on average (17%; DD-r²SCAN's missed by 12% and HISS's by 11%) and by up to 1.3 in ZnO, though changes over 0.2 eV within a host all had the right sign. Ten widths in GaN were within 11% on average, but their order was unreliable.", "cross_sections": "Missed badly. 30 of 44 got a value. The 16 that release under three times their relaxation energy were off by a median factor of 10, and by up to 10⁵. The other 14 were off by a median factor of about 6,000, and by up to 10¹⁰ or more, nearly all too low, as were all 7 at attractive centres.", "barriers": "Missed. The cross-sections' own had a value for only 11, which missed by 0.02 eV on average, or as much as their size. Of the 16 classical barriers on the curves, 8 were under 0.1 eV, and the rest were 0.12 to 2.3 eV. So a high barrier or a small cross-section here doesn't show that the real capture is slow."}, "known_error": "A random sample, of 69 levels of 25 defects, was repeated in HSE06 in a cell about twice as large, at one k-point. In gaps over 2 eV the levels moved by 0.3% of the gap on average, the relaxation energies by 1.5% of their mean and the barriers by 5% of theirs. In narrower gaps those were 1.3%, 7% and 27%, the last mostly in a few cases. Cross-sections typically moved under twofold, but at worst by over 10⁵ (in Ge). By the later, fuller set of those repeats, about one in nine distances between the minima, and one in seven Huang–Rhys factors, moved by 10% or more. Searching 26 crossings in all coordinates changed their barriers by about 20% of their mean, and lowered 5 by over 0.1 eV. In a small cell, VASP's HSE06 repeated 172 sums of the two relaxation energies to 0.3% of their mean in the wider gaps, and to 0.5% in the narrower. In one more it ended in another electronic state, and was 55% higher. A barrier that rests on an extended curve is rough. Searching 61 defects again, with three times the random moves, found a lower state at 7 of their 183 stable charges (4%).", "definitions": "Q is the mass-weighted distance along the straight line from the higher charge's minimum (x = 0) to the lower's (x = 1). A charge's relaxation energy is its energy at the other's structure above its own minimum. Its phonon energy is from the cell's curvature along Q about that minimum, and its Huang–Rhys factor counts the phonons in its relaxation. A barrier on the curves is the least classical energy at which the two states meet, with the carrier at its band's edge. Tunnelling or a crossing off the line can make a real activation energy far lower, and a repulsive centre's field adds to it. Marcus's is (released − λ)²/4λ, for the mean relaxation energy λ, where the two are within twofold. A capture is inverted if it releases more than the final charge's relaxation energy. Light's energies are vertical ones, between the level and that band's edge. They're given where they lie in the gap and both charges keep the carrier on the defect, and don't show that it glows. A width is at half height, for a Gaussian. It takes one vibration along the line for all those in the cell, and so is narrower than they would give wherever soft and stiff ones both take part. A cross-section is for direct capture by many phonons alone, into one final structure, and is the coefficient over √(3kT/m), with the density-of-states mass. It leaves out capture through excited or hydrogen-like states, other vibrations, Auger capture and light, so a real one can be far larger. The carrier is taken to be in its band, though many oxides trap holes by themselves. A host's atom between the sites, with an empty site beside it, has sometimes just swung aside by about 1 Å, with its bonds whole. A small v is a vacancy.", "notes_with_values_in_HSE06_unless_they_name_another_method": ["Some of these results are doubtful; see the notes after them."], "band_gap_eV": {"HSE06": 2.86, "DD-r²SCAN": 3.99, "HISS": 4.05, "r²SCAN": 1.78}, "level_above_valence_band_eV": {"HSE06": 0.29, "DD-r²SCAN": 0.96, "HISS": 0.97}, "distance_between_the_minima_u½Å": {"HSE06": 3.1, "DD-r²SCAN": 3.22, "HISS": 3.32}, "longest_move_of_an_atom_Å": {"HSE06": 0.18, "DD-r²SCAN": 0.19, "HISS": 0.2}, "part_of_each_relaxation_energy_from_ions_beyond_the_cell_eV": 0.28, "states": [{"charge": 1, "net_spin_μB": 2, "structure_in_HSE06": "One Al lies on a 6-fold site of Sn, with 6 O at 1.84 to 2.10 Å.", "relaxation_is_a_rough_one_from_an_extended_curve_in": "HSE06 and DD-r²SCAN", "relaxation_energy_eV": {"HSE06": 1.09, "DD-r²SCAN": 1.29, "HISS": 1.42}, "phonon_energy_meV": {"HSE06": 27, "DD-r²SCAN": 29, "HISS": 29}, "Huang_Rhys_factor": {"HSE06": 33.0, "DD-r²SCAN": 39.0, "HISS": 43.0}}, {"charge": 0, "net_spin_μB": 1, "structure_in_HSE06": "One Al lies on a 6-fold site of Sn, with 6 O at 1.85 to 2.13 Å.", "relaxation_energy_eV": {"HSE06": 1.1, "DD-r²SCAN": 1.34, "HISS": 1.46}, "phonon_energy_meV": {"HSE06": 31, "DD-r²SCAN": 32, "HISS": 32}, "Huang_Rhys_factor": {"HSE06": 30.0, "DD-r²SCAN": 37.0, "HISS": 40.0}}], "electron_capture": {"reaction": "Al_Sn(+1) + e⁻ → Al_Sn(0)", "centre": "attractive", "energy_released_eV": {"HSE06": 2.57, "DD-r²SCAN": 3.03, "HISS": 3.08}, "barrier_rests_on_an_extended_curve_in": "HSE06, DD-r²SCAN and HISS", "barrier_on_the_curves_eV": {"HSE06": "0.8 to 1.2, by where the extension begins"}, "Marcus's_barrier_eV": {"HSE06": 0.5, "DD-r²SCAN": 0.56, "HISS": 0.46}, "emitted_light_eV": {"HSE06": 1.47, "DD-r²SCAN": 1.69, "HISS": 1.61}, "its_width_at_0_K_eV": {"HSE06": 0.43, "DD-r²SCAN": 0.5, "HISS": 0.54}, "doubts_on_the_cross_section": "The coupling along the line is very weak, as it is where symmetry forbids it, so other vibrations, or a band just past the edge, may carry the capture. An attractive centre often captures much faster through its hydrogen-like states.", "direct_multiphonon_cross_section_at_300_K_cm²": {"DD-r²SCAN": "under 1e-24", "HISS": 8.2e-24}, "in_HSE06": {"coupling_eV_per_u½Å": 0.0005, "coupling_taken_at": "Al_Sn(+1)", "Sommerfeld_factor_at_300_K": 7.0}}, "hole_capture": {"reaction": "Al_Sn(0) + h⁺ → Al_Sn(+1)", "centre": "neutral", "energy_released_eV": {"HSE06": 0.29, "DD-r²SCAN": 0.96, "HISS": 0.97}, "barrier_rests_on_an_extended_curve_in": "HSE06 and DD-r²SCAN", "barrier_on_the_curves_eV": {"DD-r²SCAN": 0.02, "HISS": 0.04}, "Marcus's_barrier_eV": {"HSE06": 0.15, "DD-r²SCAN": 0.02, "HISS": 0.04}, "absorbed_light_that_frees_the_carrier_eV": {"HSE06": 1.39, "DD-r²SCAN": 2.3, "HISS": 2.44}, "direct_multiphonon_cross_section_at_300_K_cm²": {"HSE06": 3e-17, "DD-r²SCAN": 6.9e-15, "HISS": 3.7e-15}, "its_range_among_the_hybrids_in_decades": 2.4, "in_HSE06": {"coupling_eV_per_u½Å": 0.029, "coupling_taken_at": "Al_Sn(+1)", "Sommerfeld_factor_at_300_K": 1.0, "coefficient_at_300_K_cm³_per_s": 3e-10, "cross_section_cm²": {"150 K": 1.8e-18, "450 K": 1.1e-16}, "its_activation_energy_near_300_K_eV": 0.09}}, "agreement_between_methods": {"the_level_lies": {"in the gap's lower half": "HSE06, DD-r²SCAN and HISS"}, "the_lower_barrier_on_the_curves_is": {"the hole's": "DD-r²SCAN and HISS"}, "the_electron's_capture_is": {"inverted": "HSE06, DD-r²SCAN and HISS"}, "the_hole's_capture_is": {"not inverted": "HSE06, DD-r²SCAN and HISS"}, "range_of_λ_among_the_hybrids_as_percent_of_its_mean": 27}, "atoms_in_HSE06": {"orbital_that_takes_the_carrier": "By Löwdin's projections at x = 0.5 and one k-point, which can make like atoms differ, it has 67% on O5 (mostly p), 8% on O6 (mostly p) and 5% on O1 (mostly p), and 3% on the half of the atoms that is furthest from the defect.", "bonds_and_near_distances_that_change_most_Å_from_+1_to_0": ["Sn1–O5 2.231 → 2.065", "Sn2–O5 2.209 → 2.057", "O5–Al1 2.091 → 1.946", "Sn2–O8 2.000 → 2.093", "O2–Al1 1.853 → 1.945", "Sn1–O7 2.029 → 2.097"], "columns": "atom | place at x = 0, in Å from the defect's middle | move to x = 1, in Å | moments at x = 0 and 1, in μB | Bader charges likewise", "nearest_atoms": ["Al1 | 0.00 0.00 0.00 | -0.08 0.08 0.09 | 0.02 0.01 | 2.59 2.59", "O1 | 1.21 1.38 0.11 | 0.03 0.00 -0.02 | 0.03 0.00 | -1.42 -1.42", "O2 | 0.70 -0.96 -1.42 | -0.03 0.02 0.03 | 0.02 0.02 | -1.42 -1.40", "O3 | -1.08 0.81 -1.39 | -0.01 0.02 0.00 | 0.03 0.02 | -1.39 -1.40", "O4 | 0.66 -0.94 1.56 | 0.01 0.00 0.01 | 0.03 0.02 | -1.39 -1.40", "O5 | -1.09 0.88 1.55 | 0.00 -0.04 0.02 | 0.85 0.03 | -0.81 -1.40", "O6 | -1.57 -1.39 0.11 | -0.01 -0.04 -0.01 | 0.85 0.83 | -0.81 -0.81", "Sn1 | -0.13 -0.14 3.29 | -0.09 0.08 -0.07 | 0.01 0.00 | 2.61 2.62", "Sn2 | -2.68 2.41 1.69 | 0.13 -0.13 -0.01 | 0.01 0.00 | 2.62 2.63", "O7 | 0.73 -1.00 4.92 | -0.03 0.03 -0.05 | 0.00 0.00 | -1.31 -1.31", "O8 | -4.09 3.82 1.70 | 0.06 -0.07 0.00 | 0.00 0.00 | -1.32 -1.31"]}, "curves_in_HSE06": {"columns": "x | Q in u½Å | the cell's energy in eV above its own minimum, of Al_Sn(+1) | of Al_Sn(0). Brackets mark a point that the curve leaves out, as one charge's electrons are changing their state there or before it, and a dash one that wasn't obtained.", "points": ["-1.75 | -5.43 | 2.597 | –", "-1.28 | -3.97 | 1.397 | –", "-0.84 | -2.59 | 0.598 | (1.971)", "-0.41 | -1.26 | 0.143 | 1.300", "0.00 | 0.00 | 0.000 | 0.821", "0.25 | 0.77 | 0.053 | 0.518", "0.50 | 1.55 | 0.205 | 0.247", "0.75 | 2.32 | (0.392) | 0.065", "1.00 | 3.10 | (0.418) | 0.000", "1.37 | 4.25 | (0.575) | 0.159", "1.72 | 5.31 | (1.019) | 0.619", "2.06 | 6.36 | (1.799) | 1.420", "2.40 | 7.42 | (2.980) | 2.624"]}, "host_crystal": {"primitive_cell_Å": ["0.0000 0.0000 3.2007", "4.7596 0.0000 0.0000", "0.0000 4.7596 0.0000"], "supercell_matrix": [[-2, 2, -1], [2, -1, -2], [-2, -2, 1]], "nearest_image_Å": 12.4, "means_over_directions_in_r²SCAN": {"optical_permittivity": 4.12, "static_permittivity": 11.2, "mean_longitudinal_optical_phonon_meV": 79}, "masses_of_one_band_and_valley_in_HSE06": {"electron": {"density_of_states": 0.23, "harmonic_mean": 0.23}, "hole": {"density_of_states": 1.4, "harmonic_mean": 1.4}}}, "notes_on_the_results": {"notes_with_values_in_HSE06_unless_they_name_another_method": ["In HSE06 the carrier moves to other atoms on the way to the conduction band, and the curves follow it. Its first orbital might give a lower barrier.", "In r²SCAN a carrier spread over the cell on relaxing, so there are no values."]}, "run_times": ["HSE06 relaxation and search for lower electronic states in our DFT code, 3 runs (120 atoms): 23 to 33 s each on one H100.", "HSE06 in our DFT code: both charges' relaxations, the points of both curves, and the searches for lower electronic states (120 atoms): 184 s on one H100.", "HSE06 relaxation of the perfect supercell, and band edges in the primitive cell, in our DFT code (120 atoms): 16 s on one H200.", "HSE06 electron–phonon couplings with the band edges in our DFT code (120 atoms): 74 s on one H100.", "DD-r²SCAN in our DFT code: both charges' relaxations, the points of both curves, and the searches for lower electronic states (120 atoms): 251 s on one H100.", "DD-r²SCAN relaxation of the perfect supercell, and band edges in the primitive cell, in our DFT code (120 atoms): 12 s on one H200.", "HISS in our DFT code: both charges' relaxations, the points of both curves, and the searches for lower electronic states (120 atoms): 253 s on one H100.", "HISS relaxation of the perfect supercell, and band edges in the primitive cell, in our DFT code (120 atoms): 22 s on one H200.", "r²SCAN in our DFT code: both charges' relaxations, the points of both curves, and the searches for lower electronic states (120 atoms): 704 s on 32 vCPUs (AMD EPYC 9755).", "r²SCAN relaxation of the perfect supercell, and band edges in the primitive cell, in our DFT code (120 atoms): 14 s on 32 vCPUs (Intel Xeon)."]}